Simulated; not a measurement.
{"material": "Au₅Sn with Sb on 2 of 4 Sn sites", "family": "alloyed compounds of solder joints and wire bonds", "design": {"compound": "Au5Sn", "pad_additive": "none", "pad_percent": 50, "solder_additive": "Sb", "solder_percent": 40}, "formula": "Au10SnSb", "started_from": "a measured structure of the plain compound (Osada et al., Transactions of the Japan Institute of Metals, 1974; Crystallography Open Database 1510571)", "space_group_of_that_start": "R32", "method": "r²SCAN, at 0 K, with the cell and atoms relaxed and without spin–orbit coupling", "check_against_measurements": {"summary": "For plain compounds the change of volume passed its check against diffraction, where differences between two missed by 1.6 percentage points (root mean square, 106 crystals), or 2.1 for those of Fe and Co (19). So did an additive's effect on it in alloys without Fe or Co, missing by 0.8 in 10 series. The heat was compared with calorimetry on 52 crystals, and on 11 additions, whose effects it missed by 3.7 kJ for each mole of atoms, against a bar of 2.5, and the energy above rivals is unchecked.", "properties": {"change of volume": {"bar": "missed, with an error in an additive's effect of 1.01 percentage points in alloys with Fe or Co, the only ones that missed, against a bar of 1 and 1.7 for predicting no change", "least_change_taken_as_resolved": "2.2 percentage points"}, "heat of reaction": {"bar": "missed, with an error in a change of 11 kJ for each mole of atoms, against a bar of 8 and 27 for predicting no change", "least_change_taken_as_resolved": "11.1 kJ/mol of atoms"}}}, "warnings": "The compound is in the lowest of the ordered structures that were tried, which isn't always the one that is known, and it may form only when hot or under pressure. Most measured compounds of Cu, Ni, Fe and Co give out more heat than is calculated, so a positive heat needn't mean that one doesn't form. The rivals are the elements and a list of binary compounds, calculated in the same way, with no solid solutions or ternary compounds. Phonons aren't tested.", "volume_change_on_forming_from_the_solid_elements_percent": -5.16, "heat_of_formation_kJ_per_mole_of_atoms": 2.34, "energy_above_its_rivals_kJ_per_mole_of_atoms": 6.16, "rivals_lowest_mixture_by_shares_of_the_atoms": {"Au": 0.708, "AuSb2": 0.125, "AuSn": 0.167}, "largest_move_of_an_atom_on_relaxing_angstrom": 0.03, "largest_strain_of_the_cells_shape_percent": 1.4, "passes_the_test_of_stability": true, "test_of_stability": "On relaxing, no atom moves by over 0.6 Å and the cell's shape strains by at most 12%. The crystal also lies at most 5 kJ for each mole of atoms above its rivals, or, if the compound without additives already lies above its own rivals, at most 5 kJ more than that.", "volume_cubic_angstrom_per_atom": 18.538, "density_g_per_cm3": 16.498, "structure_before_relaxing": {"cell_angstrom": [[5.7004, -5.1743, 0.0], [5.7004, 5.1743, 0.0], [-4.6967, 0.0, 7.6328]], "symbols": ["Au", "Au", "Au", "Au", "Au", "Sb", "Au", "Au", "Au", "Au", "Au", "Sn", "Au", "Au", "Au", "Au", "Au", "Sb", "Au", "Au", "Au", "Au", "Au", "Sn"], "fractional_positions": [[0.24605, 0.74605, 0.8307], [0.25395, 0.75395, 0.1693], [0.91315, 0.58685, 0.5], [0.16843, 0.33158, 0.66315], [0.91842, 0.58158, 0.83685], [0.75, 0.25, 0.5], [0.74605, 0.24605, 0.8307], [0.75395, 0.25395, 0.1693], [0.41315, 0.08685, 0.5], [0.66843, 0.83158, 0.66315], [0.41843, 0.08158, 0.83685], [0.25, 0.75, 0.5], [0.99605, 0.99605, 0.3307], [0.00395, 0.00395, 0.6693], [0.66315, 0.83685, -0.0], [0.91842, 0.58157, 0.16315], [0.66842, 0.83157, 0.33685], [0.5, 0.5, 0.0], [0.49605, 0.49605, 0.3307], [0.50395, 0.50395, 0.6693], [0.16315, 0.33685, 0.0], [0.41842, 0.08157, 0.16315], [0.16842, 0.33157, 0.33685], [0.0, -0.0, 0.0]]}, "structure_after_relaxing": {"cell_angstrom": [[5.628, -5.1914, -0.0498], [5.628, 5.1914, -0.0498], [-4.7034, 0.0, 7.6555]], "symbols": ["Au", "Au", "Au", "Au", "Au", "Sb", "Au", "Au", "Au", "Au", "Au", "Sn", "Au", "Au", "Au", "Au", "Au", "Sb", "Au", "Au", "Au", "Au", "Au", "Sn"], "fractional_positions": [[0.2423, 0.74564, 0.82836], [0.25436, 0.7577, 0.17164], [0.91411, 0.58755, 0.49689], [0.16667, 0.33208, 0.66255], [0.91812, 0.58461, 0.84014], [0.75009, 0.24991, 0.5], [0.74571, 0.24407, 0.83077], [0.75593, 0.25429, 0.16923], [0.41245, 0.08589, 0.50311], [0.67134, 0.82992, 0.66323], [0.41914, 0.07871, 0.83455], [0.2515, 0.7485, 0.5], [0.99652, 0.9928, 0.32961], [0.0072, 0.00348, 0.67039], [0.66468, 0.83966, 0.00135], [0.92129, 0.58086, 0.16545], [0.66792, 0.83333, 0.33745], [0.49769, 0.50231, -0.0], [0.4931, 0.4962, 0.33018], [0.5038, 0.5069, 0.66982], [0.16034, 0.33532, -0.00135], [0.41539, 0.08188, 0.15986], [0.17008, 0.32866, 0.33677], [0.00026, -0.00026, -0.0]]}, "additives_sites": "One ordered arrangement, the lowest that the learned potential PET-MAD found on relaxing candidates. It also gave the starting volume.", "unused_percentage": "Where the design's additive is \"none\", nothing is added, and the percentage beside it has no effect.", "run_times": ["search of arrangements with the learned potential PET-MAD (24 atoms): 22 s on 16 vCPUs (Intel Xeon).", "r²SCAN relaxation of the cell, 2 runs (24 atoms): 539 to 2,336 s each on 16 vCPUs (Intel Xeon).", "r²SCAN bands in the DFT code (24 atoms): 267 s on 16 vCPUs (Intel Xeon)."]}